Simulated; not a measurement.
{"formula": "BaZrN2", "space_group": "P4/nmm", "property": "point defect", "of": {"defect": "V on Zr's site"}, "method": {"name": "HSE06 supercell at one k-point, with the atoms held where r²SCAN left them after a search in PBEsol, and corrected for its size", "program": "VASP 6.6.1, with our DFT code for the band gap and the permittivities, and pydefect 0.10.1 for the correction", "known_error": "Twelve levels of V to Ni in five semiconductors, none an oxide or halide, lay 0.2 eV too near the valence band on average and up to 0.75."}, "notes": ["Charges from +1 to −1 were calculated, in a supercell of 64 atoms whose images lie 11.8 Å apart. There, at one mean-value k-point, away from Γ, VASP relaxed twelve defect structures with PBEsol, and then, with r²SCAN, the best at each charge that the defect held. A relaxation stops, often at its first step in the second functional, once it is predicted to gain under 4 meV more in the first or 8 meV in the second, and that gain is counted. One that runs out of steps may have up to 50 meV left. The size correction (after Kumagai and Oba) uses a static permittivity of 22 to 34 by axis.", "Where V has a partly filled d or f shell, its levels are less sure, since its structures and spins are r²SCAN's, and a hybrid too can misplace such a shell.", "Only the nearest neighbours are listed, so longer bonds may be left out.", "The remaining notes are on the crystal's structure and ground state.", "The gap in r²SCAN is typically 20 to 30% too narrow, by our tests."], "caution": "Some of these results are doubtful; see the notes after them.", "values": {"host_band_gap_eV": 2.07, "stable_charges": [1, 0], "further_charges_may_be_stable": true, "transition_levels": [{"charges": "+1/0", "above_valence_band_eV": 1.21, "below_conduction_band_eV": 0.86}]}, "structure": {"origin_choice": 2, "cell": {"a": 4.17, "c": 8.404}, "sites": [["Ba", "2c", 0.25, 0.25, 0.3481], ["Zr", "2c", 0.25, 0.25, 0.9124], ["N", "2a", 0.75, 0.25, 0], ["N", "2c", 0.25, 0.25, 0.6755]], "relaxed_in": "r²SCAN", "starting_structure": "a calculated one from the Materials Project"}, "ground_state": {"method": "r²SCAN", "program": "our DFT code", "energy_above_hull_meV_per_atom": 0, "magnetic_order": "none"}, "notes_on_the_results": {"notes": ["VASP then ran HSE06 on three of the defect's structures and on the perfect cell, with the atoms held. Those are the states that were stable in r²SCAN or might become so, and the hybrid hasn't tested any other charge. The valence-band top is the perfect cell's highest level, moved by r²SCAN's step from its k-point to the true top, and the gap of 2.1 eV is HSE06's by our DFT code.", "As the Fermi level rises through the gap, the defect's charge goes from +1 to 0. (+1/0) lies 1.21 eV above the valence-band top and 0.86 eV below the conduction-band bottom. No negative state was found to be stable in the gap (but no starting structure put a second electron into the first one's distortion).", "Counting from the valence-band top, the study from r²SCAN's energies, in the same gap, has (+1/0) at 1.52 eV. That study's energy at a charge of 0 isn't plain r²SCAN's, whose self-interaction tends to spread a carrier. The trapped electron's energy is taken from its orbital, as calculated in the same structure without that carrier.", "At a charge of +1, it has 5 N at 1.70 to 2.07 Å, where Zr had 5 N at 1.99 to 2.21 Å. At a charge of 0, with one unpaired electron and 87% of the atoms' spin on one V, it has 5 N at 1.72 to 2.12 Å, where Zr had 5 N at 1.99 to 2.21 Å.", "At a charge of +1, HSE06 leaves a force of 0.8 eV/Å, net of any in the perfect cell, on an atom, so that state might gain up to some tenths of an eV by relaxing. With self-interaction taken out, the study in r²SCAN traps an electron 0.55 eV from the conduction-band bottom, at a charge of 0. Methods can differ by half an eV or more on such a carrier, even on one structure.", "The remaining notes are on the crystal's structure and ground state.", "Learned potentials relaxed some other structures of this formula and put them higher, and DFT didn't calculate them, so one may still be lower."]}, "run_times": {"this_property": ["Our DFT code, r²SCAN single point (8 atoms, 64 k-points): 3 s on 4 vCPUs (Intel Xeon 6975P-C).", "Our DFT code, HSE06 single point with band energies (8 atoms, 128 k-points, bands at 1 k-point): 24 s on 16 vCPUs (AMD EPYC).", "Our DFT code, r²SCAN single point with band energies (8 atoms, 128 k-points, bands at 4 k-points): 4 s on 4 vCPUs (Intel Xeon 6975P-C).", "Our DFT code, r²SCAN DFPT Γ-point phonons, permittivity and Born charges with their ground state (8 atoms, 144 k-points, further k-points of its own for the field's response): 68 s on 4 vCPUs (Intel Xeon 6975P-C).", "pydefect, finite-size charge corrections, 18 runs: 2 to 5 s each on 4 vCPUs, summing to 50 s.", "Its runs, timed or not, include those on the perfect crystal, and the semilocal search for the defect's structures."]}}